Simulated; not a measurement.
{"formula": "Hf3Ni2AuZn3", "space_group": "P-62m", "property": "Mössbauer parameters", "of": {"nucleus": "197Au"}, "method": {"name": "r²SCAN", "program": "dft", "known_error": "Those of linear gold(I) were 11 to 38% too small, and those of square-planar gold(III) up to 1.9 mm/s off, most of all where the measured one is near zero."}, "notes": ["Spin–orbit coupling is left out, which can move the gradients at and beside Hf and Au. In our tests it moved some heavy elements' by next to nothing, and Bi's in Bi₂Se₃ by over half.", "The line was fitted to shifts from −1.47 to +2.45 mm/s, so one outside that range may be further off."], "structure": {"cell": {"a": 6.985, "c": 3.399}, "sites": [["Hf", "3f", 0.4092, 0, 0], ["Ni", "2d", "1/3", "2/3", 0.5], ["Au", "1a", 0, 0, 0], ["Zn", "3g", 0.7208, 0, 0.5]], "relaxed_in": "r²SCAN", "starting_structure": "a calculated one from the Open Quantum Materials Database"}, "values": {"sites": {"Au": {"isomer_shift_mm_per_s": null, "quadrupole_splitting_mm_per_s": 1.82, "Vzz_1e21_V_per_m2": 17.1, "asymmetry": 0, "Vzz_axis": "along c"}}}, "ground_state": {"method": "r²SCAN", "program": "dft", "energy_above_hull_meV_per_atom": 0, "magnetic_order": "none"}, "notes_on_the_results": {"notes": ["The parameters are for atoms at rest. Velocities are for the γ ray of 77.3 keV. The splitting has the sign of eQVzz, for the ground level's tabulated quadrupole moment Q of +547 mb (Stone, IAEA, INDC(NDS)-0833, 2021).", "At Au the isomer shift comes out as +5.45 mm/s.", "By Löwdin's projections in the DFT code, Au's d orbitals hold 9.62 electrons, and dxy + dx²−y² − (dxz + dyz)/2 − dz² is −0.07, with z along the axis of Vzz. These counts move charge from anions to cations, so they compare only between sites with like neighbours, and to about 0.03 electron. A positive imbalance makes Vzz more positive, but uneven p orbitals, which aren't counted, often outweigh it.", "The isomer shift is against a source in Pt, from the density at the nucleus by a straight line that is fitted to the measured shifts of 12 sites. It misses those by nearly a fifth of their range, so the shift isn't given as a value."]}, "run_times": {"this_property": ["r²SCAN single point with electric field gradients (9 atoms, 3,456 k-points): 2.8 min on 4 vCPUs (Intel Xeon).", "r²SCAN single point with electric field gradients on a coarser k-mesh as a check (9 atoms, 1,539 k-points): 43 s on 4 vCPUs (Intel Xeon).", "r²SCAN single point (9 atoms, 735 k-points): 50 s on 4 vCPUs (AMD EPYC).", "Together these used 17 vCPU-minutes."]}}